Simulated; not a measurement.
{"formula": "Mg13Au2", "space_group": "P-1", "property": "plasma frequency and Fermi velocity", "method": {"name": "r²SCAN", "program": "The DFT code and BoltzTraP2 26.3.1", "known_error": "In our tests on 28 metals, its plasma frequencies missed the measured ones by 13% in the median and were mostly too high, most of all in the magnets Fe and FeSn, at 1.7 and 2.6 times the measured."}, "notes": ["BoltzTraP2 interpolated the bands from 15601 irreducible k-points. The sums over the Fermi surface are at 300 K, without spin–orbit coupling. The plasma frequency is Drude's, unscreened. All electrons are taken to have one mean free path λ, which isn't calculated. Correlations that make electrons heavier are left out."], "caution": "The crystal's structure or ground state is in some doubt; see the notes after the results.", "values": {"plasma_frequency_eV": 5.48, "rms_fermi_velocity_1e5_m_per_s": 8.34, "resistivity_times_mean_free_path_1e-16_ohm_m2": 14.6, "lowest_plasma_frequency_eV": 4.8, "highest_plasma_frequency_eV": 6.01, "resistivity_times_mean_free_path_along_best_axis_1e-16_ohm_m2": 12.4, "resistivity_times_mean_free_path_along_worst_axis_1e-16_ohm_m2": 18.1}, "structure": {"cell": {"a": 6.078, "b": 7.356, "c": 8.106, "alpha": 67.55, "beta": 89.6, "gamma": 78.04}, "sites": [["Mg", "1a", 0, 0, 0], ["Mg", "2i", 0.0412, 0.5779, 0.6472], ["Mg", "2i", 0.1857, 1.0007, 0.6521], ["Mg", "2i", 0.2887, 0.0969, 0.2551], ["Mg", "2i", 0.2303, 0.5763, 1.012], ["Mg", "2i", 0.4292, 0.2236, 0.8676], ["Mg", "2i", 0.4757, 0.3423, 0.4272], ["Au", "2i", 0.1907, 0.7205, 0.3117]], "relaxed_in": "r²SCAN", "starting_structure": "a calculated one from the Alexandria database"}, "ground_state": {"method": "r²SCAN", "program": "dft", "energy_above_hull_meV_per_atom": 54, "magnetic_order": "none"}, "notes_on_the_results": {"notes": ["The plasma frequency is 6.01 eV at 16° from [11−1], 5.55 at 22° from [1−10] and 4.80 at 18° from [111], with a root mean square of 5.48. On their own k-mesh, these sums have 0.36 states per eV and atom at the Fermi level.", "The resistivity times λ is 12.4 × 10⁻¹⁶ Ω m² at 16° from [11−1], 14.4 at 23° from [1−10] and 18.1 at 18° from [111], with a harmonic mean of 14.6.", "The remaining notes are on the crystal's structure and ground state.", "The crystal's relaxation moved far from the starting structure."]}, "run_times": {"this_property": ["r²SCAN single point with band energies, 26 runs (15 atoms, 144 k-points): from 17 s (bands at 320 k-points) to 2.4 min (bands at 1,418 k-points) on 16 vCPUs, summing to 28 min.", "BoltzTraP2, band interpolation and Boltzmann transport, 4 runs (15 atoms, 7 bands): from 8 s (122 irreducible k-points) to 44 s (2,551 irreducible k-points) on 4 vCPUs (AMD EPYC), summing to 75 s.", "BoltzTraP2, band interpolation and Boltzmann transport, 2 runs (15 atoms, 7 bands): 2.4 min (7,126 irreducible k-points) and 13 min (15,601 irreducible k-points) on 32 vCPUs.", "Together these used 16 vCPU-hours."]}}